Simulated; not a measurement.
{"formula": "PdRh2Te6", "space_group": "P-31m", "property": "band gap", "method": {"name": "HSE06, without phonons or spin–orbit coupling, but for the values that name the coupling", "program": "dft", "known_error": "In our tests HSE06 closed several narrow gaps, of up to 0.3 eV, and an optical one of 0.75 eV. A zero can also be false where the real crystal has a lower symmetry."}, "notes": ["The calculation keeps the crystal's symmetry, so it could miss a gap that needs orbitals or charges to order, or atoms to pair."], "values": {"band_gap_eV": 0.0, "band_gap_with_spin_orbit_eV": 0.0}, "structure": {"cell": {"a": 6.895, "c": 5.283}, "sites": [["Pd", "1a", 0, 0, 0], ["Rh", "2c", "1/3", "2/3", 0], ["Te", "6k", 0.3404, 0, 0.2558]], "relaxed_in": "r²SCAN+rVV10", "starting_structure": "a calculated one from the Alexandria database"}, "ground_state": {"method": "r²SCAN+rVV10", "program": "dft", "energy_above_hull_meV_per_atom": 9, "band_gap_eV": 0.0, "band_gap_with_spin_orbit_eV": 0.0, "magnetic_order": "none"}, "notes_on_the_results": {"notes": ["When HSE06 is made self-consistent with spin–orbit coupling, there is still no gap."]}, "run_times": {"this_property": ["HSE06 single point with band energies (9 atoms, 80 k-points, bands at 7 k-points): 42 s on 16 vCPUs (AMD EPYC).", "HSE06 single point (9 atoms, 80 k-points): 19 s on 16 vCPUs (AMD EPYC).", "r²SCAN+SOC single point with band energies (9 atoms, 175 k-points, with a search for the band edges over many further k-points): 14 s on 16 vCPUs (AMD EPYC).", "HSE06+SOC single point with band energies (9 atoms, 80 k-points, bands at 4 k-points): 3.0 min on 32 vCPUs (AMD EPYC).", "r²SCAN single point, 2 runs (9 atoms): 11 s (80 k-points) and 21 s (490 k-points) on 4 vCPUs (AMD EPYC).", "r²SCAN single point with band energies (9 atoms, 288 k-points, bands at 157 k-points): 9 s on 16 vCPUs (AMD EPYC).", "Together these used 2.0 vCPU-hours."]}}